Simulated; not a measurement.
{"formula": "Ba2CaSi2O6", "space_group": "R-3m", "property": "band gap under pressure", "method": {"name": "r²SCAN, from cells of slightly less and more volume with the shape and atoms relaxed, at 0 K", "program": "dft", "known_error": "In our tests of r²SCAN on nine mostly stiff crystals without moments, the gap's dE/d ln V was on average 1.0 eV from the measured one and its dE/dP 7 meV per GPa, though a soft crystal's error per GPa can be many times that."}, "notes": ["The remaining notes are on the crystal's structure and ground state.", "The gap in r²SCAN is typically 20 to 30% too narrow, by our tests."], "caution": "Some of these results are doubtful; see the notes after them.", "values": {"gap_slope_with_pressure_meV_per_GPa": null, "gap_slope_with_log_volume_eV": null, "least_direct_gap_slope_with_log_volume_eV": 2.92, "hydrostatic_bulk_modulus_GPa": 67.6}, "structure": {"cell": {"a": 5.89, "c": 18.088}, "sites": [["Ba", "6c", 0, 0, 0.2546], ["Ca", "3a", 0, 0, 0], ["Si", "6c", 0, 0, 0.4367], ["O", "18h", 0.15, 0.85, 0.5948]], "relaxed_in": "r²SCAN", "starting_structure": "a calculated one from the Alexandria database"}, "ground_state": {"method": "r²SCAN", "program": "dft", "energy_above_hull_meV_per_atom": 108, "band_gap_eV": 3.73, "magnetic_order": "none"}, "notes_on_the_results": {"notes": ["With 2% less and more volume (steps of 0.02 in ln V), and the shape and atoms relaxed, the pressure changes by +1.40 and −1.31 GPa, which is a bulk modulus of 67.6 GPa. Each 1% of volume changes a by 0.28% and c by 0.43%.", "The r²SCAN gap changes by −103 meV when squeezed and by +79 meV when stretched. Those make no single slope, as the bottom of the conduction bands moves to another k-point when stretched. The squeezed side alone gives a dE/d ln V of 5.17 eV and the stretched side 3.94, and neither counts as a result.", "The least direct gap changes by −62 meV when squeezed and by +55 meV when stretched, so its dE/d ln V is 2.92 eV and its dE/dP is −43.2 meV per GPa.", "A small strain leads to a lower energy, so the structure may be unstable, and these results are for it with its symmetry kept."]}, "run_times": {"this_property": ["r²SCAN relaxation in a fixed cell, 5 runs (11 atoms, 200 k-points): from 7 s (1 step) to 9 s (6 steps) on 16 vCPUs, summing to 38 s.", "r²SCAN single point with band energies, 3 runs (11 atoms, 4×4×4 k-mesh): from 7 s (bands at 28 k-points) to 8 s (bands at 29 k-points) on 4 vCPUs (AMD EPYC), summing to 23 s.", "Together these used 12 vCPU-minutes."]}}